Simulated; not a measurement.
{"formula": "BaCa3Ni", "space_group": "Pmn2_1", "property": "relaxed structure and formation energy", "method": {"name": "r²SCAN+rVV10", "program": "dft", "known_error": "On layered crystals in our tests, it missed measured formation enthalpies by 0.08 eV per atom and volumes by 1.9% on average. Its competing phases and elements may have used any of our builds. Put on one zero, their energies agreed within 0.13 meV per atom in nine of ten, but about one magnetic run in fifty ended in another state."}, "notes": ["A learned potential took the relaxation's first steps, and DFT finished it. No distortion of lower symmetry was looked for, except any that an order of spins or orbitals brings, so the crystal may be unstable against one.", "The hull is built from a list of measured and predicted phases of these elements, in the same method. Most of those were relaxed by a learned potential and then loosely by DFT, which in a few left the potential's cell as it was.", "In our tests the cohesive energies of 22 transition metals missed by 0.4 eV per atom on average, and a compound carries its elements' errors in proportion.", "The states at the Fermi level are averaged over about 0.1 eV.", "A label such as Ca1 counts that element's sites, in the structure's order.", "Our list of phases has no other structure of this formula, so none was compared."], "caution": "Some of these results are doubtful; see the notes after them.", "structure": {"cell": {"a": 8.114, "b": 7.021, "c": 6.677}, "sites": [["Ba", "2a", 0, 0.167, 0], ["Ca", "2a", 0, 0.8128, 0.4873], ["Ca", "4b", 0.2492, 0.3453, 0.4916], ["Ni", "2a", 0, 0.5062, 0.2436]], "relaxed_in": "r²SCAN+rVV10", "before_relaxation": {"source": "a calculated one from the Alexandria database", "space_group": "Pmn2_1", "cell": {"a": 8.113, "b": 7.103, "c": 6.717}, "sites": [["Ba", "2a", 0, 0.1595, 0], ["Ca", "2a", 0, 0.814, 0.4897], ["Ca", "4b", 0.2485, 0.348, 0.4923], ["Ni", "2a", 0, 0.5085, 0.2449]]}}, "values": {"formation_energy_eV_per_atom": 0.015, "energy_above_hull_meV_per_atom": 54, "cohesive_energy_eV_per_atom": 2.74, "band_gap_eV": 0.0, "states_at_fermi_level_per_eV_per_atom": 0.64, "unenhanced_sommerfeld_coefficient_mJ_per_K2_per_mol_of_atoms": 1.5, "density_g_per_cm3": 2.76, "volume_Å3_per_atom": 38.03, "magnetic_order": "none", "dimensions_of_bonding": 2, "is_polar": true, "nearest_neighbours_Å": {"Ca–Ni": 2.7, "Ba–Ni": 2.88}, "neighbours": {"Ba": "1 Ni at 2.88 Å", "Ca1": "1 Ni at 2.70 Å", "Ca2": "2 Ni at 2.84 and 2.85 Å (135° apart)", "Ni": "5 Ca (1 at 2.70, 2 at 2.84 and 2 at 2.85 Å) and 1 Ba at 2.88 Å"}, "shortest_distances_of_other_pairs_Å": {"Ca–Ca": 3.85, "Ba–Ca": 3.98}, "lowest_mixture_of_other_formulas": [{"formula": "Ca3Ni2", "space_group": "C2/m", "share_of_atoms": 0.5, "formation_energy_eV_per_atom": -0.078, "structure_is_from": "our own calculations"}, {"formula": "Ca", "share_of_atoms": 0.3}, {"formula": "Ba", "share_of_atoms": 0.2}], "energy_above_that_mixture_meV_per_atom": 54}, "notes_on_the_results": {"notes": ["The strongest bonds, judged by their lengths, form layers, and the shortest contact between those is Ba–Ca at 4.09 Å.", "The formation energy is relative to bcc Ba, fcc Ca and ferromagnetic fcc Ni.", "The relaxed crystal is itself among the listed phases, one from Alexandria.", "No lower state came from starting with parallel or opposed spins. The first, coarse run had moments, which died in the relaxation.", "The Ba–Ca contact of 4.09 Å isn't counted as a bond, but is at most 5% longer than the mean of the bonds in the metals Ba and Ca, so the crystal's bonding may well be three-dimensional after all."]}, "run_times": {"relaxation_and_ground_state": ["The learned potential PET-OMat, first guess at the structure, which DFT may not use (10 atoms): 10 s on 4 vCPUs (AMD EPYC).", "r²SCAN+rVV10 single point, 3 runs (10 atoms): from 27 s (96 k-points, light settings) to 57 s (36 k-points, spin-polarised) on 4 vCPUs (Intel Xeon), summing to 1.9 min.", "r²SCAN+rVV10 single point, 8 runs (spin-polarised, light settings): from 14 s to 61 s (both of those: 10 atoms, 96 k-points) on 16 vCPUs, summing to 3.6 min.", "r²SCAN+rVV10 relaxation, 3 runs (10 atoms): from 52 s (240 k-points, 2 steps) to 2.3 min (96 k-points, spin-polarised, 6 steps) on 16 vCPUs, summing to 4.6 min.", "r²SCAN+rVV10 single point with band energies (10 atoms, 120 k-points, bands at 138 k-points): 19 s on 16 vCPUs (AMD EPYC).", "Together these used 2.4 vCPU-hours."]}}